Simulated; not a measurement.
{"formula": "Er5Mg24", "space_group": "I-43m", "property": "optical response and colour of a metal", "method": {"name": "r²SCAN", "program": "our DFT code", "known_error": "In our tests on 21 metals, its reflectance near 633 nm missed the measured one by 4 percentage points in the median, but by 19 to 28 in copper, TiN and AuAl₂, and in an earlier test by 38 in VN."}, "notes": ["The spectrum is that of independent particles, without local fields or spin–orbit coupling. The free electrons' damping isn't calculated, but taken as 0.1 eV. The transitions between bands are smeared by 0.1 eV, and their lifetimes, which would smooth peaks and dips, are left out.", "A reflectance is a flat surface's at normal incidence, and the colour is that of its mirror reflection in daylight. They and ε are means over polarisations. The film is free-standing and has that mean ε, and the sunlight is AM1.5G. The sphere is far smaller than the wavelength, and a value for a range is a mean over photon energy. The dip is the lowest clear local minimum from 390 to 750 nm, and its place is only rough.", "The 4f electrons of Er are held in the core, so every transition from or to them is missing.", "The lowest plasmon is taken as the first energy at which ε₁ rises through zero with an ε₂ under 2, or under 5 if that zero is sharp. The strongest peak of energy loss can lie far higher. Over 8 eV ε₁ often grazes zero, so the plasmon can be many eV wide, and another zero could have counted. Its energy hasn't been tested against measurement.", "The remaining notes are on the crystal's structure and ground state.", "Er is calculated as trivalent, with its 4f electrons held in the core, so their moment and levels are left out. Its PAW file is pslibrary's, regenerated with an added f projector that was set by agreement with VASP."], "structure": {"cell": {"a": 11.189}, "sites": [["Er", "2a", 0, 0, 0], ["Er", "8c", 0.1864, 0.1864, 0.1864], ["Mg", "24g", 0.0902, 0.0902, 0.7189], ["Mg", "24g", 0.1436, 0.1436, 0.467]], "relaxed_in": "r²SCAN", "starting_structure": "a calculated one from the Materials Project"}, "values": {"unscreened_plasma_energy_of_free_electrons_eV": 2.86, "lowest_plasmon_eV": 11.34, "interband_onset_eV": null, "reflectance_percent": {"450 nm": 70, "550 nm": 70, "633 nm": 76, "650 nm": 76}, "permittivity_at_633_nm": {"ε1": -19, "ε2": 17}, "dip_in_reflectance": {"wavelength_nm": 510, "reflectance_percent": 67}, "interband_ε2": {"0.5 eV": 136, "0.75 eV": 82, "1 eV": 42, "1.25 eV": 34, "1.5 eV": 28, "2 eV": 15, "3 eV": 8.0, "5 eV": 2.7}, "plasmonic_quality_−ε1/ε2_at_633_nm": 1.1, "colour_CIELAB": {"L*": 88, "a*": 4, "b*": 1, "C*": 4}, "sunlight_absorbed_by_an_opaque_piece_percent": 25, "daylight_through_a_10_nm_film_percent": 26, "absorption_of_a_small_sphere_in_water_um2_per_um3": {"400 to 700 nm": 14, "700 to 1350 nm": 3.4}, "mean_interband_ε2_from_800_to_2500_nm": 57}, "ground_state": {"method": "r²SCAN", "program": "our DFT code", "energy_above_hull_meV_per_atom": 0, "magnetic_order_without_4f_moments": "none"}, "notes_on_the_results": {"notes": ["With the transitions between bands, the lowest plasmon lies at 11.34 eV, where the mean ε₁ rises through zero and ε₂, with the free electrons' part, is 0.14.", "The mean ε₂ of the transitions between bands is already over 1 at 0.3 eV, the lowest energy that is looked at, so no onset is given. A clear window, in which it stays under 1 just above the plasmon, is looked for only where the plasmon lies under 5 eV.", "The absorption of a small sphere of it in water has no strong, clear peak between 0.5 and 5 eV, but rises to 198 μm² per μm³ by 5 eV. The sphere's plasmon needs ε₁ near −3.5 and a small ε₂."]}, "run_times": {"this_property": ["Our DFT code, r²SCAN single point with independent-particle optics (29 atoms, 5×5×5 k-mesh, 370 bands, k·p interpolation between the k-points): 82 s on 16 vCPUs (AMD EPYC)."]}}